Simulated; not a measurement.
{"formula": "La3CuSiS7", "space_group": "P6_3", "property": "surface energy and band edges", "of": {"face": "(1 0 -1 1)", "terminations": ["S, with half a plane of S at 0.82 Å, La (out of LaS) at 1.22 Å and SiS at 1.76 Å beneath it as cut", "S (out of LaS), with half a plane of S at 0.38 Å, Cu at 0.84 Å and La at 1.33 Å beneath it as cut"]}, "method": {"name": "r²SCAN on a slab", "program": "dft"}, "notes": ["The cut isn't flat, but goes round some atoms.", "The cut breaks 15.3 La–S (2.88 to 3.17 Å), 0.9 Cu–Cu (2.93 Å) and 0.9 La–Cu (3.25 Å) bonds per nm², for the two new faces together.", "The Cu–Cu and La–Cu pairs were taken for bonds by their distances alone. Here those atoms are at most weakly bonded to each other, so those pairs are better read as contacts.", "The slab's two sides differ, so its energy and stress are their means, and any pair of numbers is in the order of the terminations.", "The slab is bare and stoichiometric. A learned potential (PET-OMat) chose its cut.", "The remaining notes are on the crystal's structure and ground state.", "r²SCAN puts Cu's and Ag's filled d levels too high, so such a compound's gap is typically 0.6 to 1.1 eV too narrow, and can close."], "caution": "Some of these results are doubtful; see the notes after them.", "structure": {"cell": {"a": 10.358, "c": 5.851}, "sites": [["La", "6c", 0.1233, 0.3568, 0], ["Cu", "2a", 0, 0, 0.0223], ["Si", "2b", "1/3", "2/3", 0.4138], ["S", "2b", "1/3", "2/3", 0.7732], ["S", "6c", 0.0843, 0.2466, 0.5135], ["S", "6c", 0.1161, 0.5899, 0.2752]], "relaxed_in": "r²SCAN", "starting_structure": "a calculated one from the Materials Project", "slab": {"atoms": 120, "thickness_A": 24.5, "surface_cell": {"a": 10.36, "b": 11.9, "gamma": 64.2}}}, "values": {"mean_surface_energy_J_per_m2": null, "ionisation_energy_eV": null, "electron_affinity_eV": null}, "ground_state": {"method": "r²SCAN", "program": "dft", "energy_above_hull_meV_per_atom": 0, "magnetic_order": "none"}, "notes_on_the_results": {"notes": ["As cut, the slab has an electric field inside, from a polar cut or from charge that passes between its sides, and it wasn't relaxed. Another termination of this face needn't have one. Such a field tilts a slab's levels, and makes its energy depend on its thickness. So its figures are unreliable, and none is given as a value."], "on_the_method": {"known_error": "None applies, since it gives no value."}}, "run_times": {"this_property": ["The learned potential PET-OMat, first guess at the structure, which DFT may not use (24 atoms): 8 s on 4 vCPUs (Intel Xeon).", "The learned potential PET-OMat, screening and relaxations of candidate slabs, 5 runs (at most 128 atoms): from 59 s (1 face) to 9.2 min (13 faces) on 16 vCPUs, summing to 14 min.", "r²SCAN relaxation in a fixed cell, 6 runs (cell with vacuum): from 34 s (48 atoms, 6 k-points, 5 steps) to 70 s (72 atoms, 3 k-points, 7 steps) on 16 vCPUs (AMD EPYC), summing to 5.4 min.", "r²SCAN single point, 21 runs: from 20 s (48 atoms, 6 k-points, cell with vacuum) to 14 min (120 atoms, 30 k-points, cell with vacuum) on 16 vCPUs (AMD EPYC), summing to 41 min.", "r²SCAN single point, 5 runs (24 atoms): from 15 s (20 k-points) to 67 s (40 k-points) on 4 vCPUs (AMD EPYC), summing to 3.2 min.", "r²SCAN single point (120 atoms, 25 k-points, cell with vacuum): 8.3 min on 32 vCPUs (AMD EPYC).", "r²SCAN single point with band energies, 3 runs (72 atoms, 8 k-points, bands at 18 k-points, cell with vacuum): 2.7 to 3.3 min each on 16 vCPUs (AMD EPYC), summing to 8.9 min.", "r²SCAN single point with band energies, 2 runs (24 atoms, bands at 1 k-point): 18 s (16 k-points) and 30 s (36 k-points) on 4 vCPUs (AMD EPYC).", "HSE06 single point with band energies (24 atoms, 36 k-points, bands at 2 k-points): 63 s on 32 vCPUs (Intel Xeon).", "HSE06 single point, 3 runs (48 atoms, cell with vacuum): from 16 min (3 k-points) to 38 min (6 k-points) on 16 vCPUs (AMD EPYC), summing to 73 min.", "Together these used 43 vCPU-hours.", "These runs were for 9 cuts of its faces together."]}}